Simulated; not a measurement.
{"formula": "SrMgSi2", "space_group": "Pnma", "property": "electric field gradients and quadrupole couplings", "method": {"name": "r²SCAN", "program": "dft", "known_error": "In our tests on 74 crystals, 83 quadrupole couplings of various elements lay typically 10% from the measured ones, and within 25% four times in five, though small ones can be far off."}, "notes": ["The gradients are for atoms at rest. Vzz is the tensor's principal value of largest size. A coupling is the size of eQVzz/h, for the isotope's tabulated quadrupole moment Q (Stone, IAEA, INDC(NDS)-0833, 2021). A site's number counts its element's sites in the structure's order.", "The remaining notes are on the crystal's structure and ground state.", "A crystal with this formula and space group has been made, but this one began from another, predicted structure, and needn't have the same arrangement of atoms."], "caution": "Some of these results are doubtful; see the notes after them.", "values": {"sites": {"Sr": {"Vzz_1e21_V_per_m2": -2.96, "asymmetry": 0.77, "isotope": "87Sr", "quadrupole_coupling_size_MHz": 21.8, "highest_NQR_line_MHz": 3.45}, "Mg": {"Vzz_1e21_V_per_m2": 0.61, "asymmetry": 0.94, "Vzz_axis": "along b", "isotope": "25Mg", "quadrupole_coupling_size_MHz": 2.95, "highest_NQR_line_MHz": 0.789}, "Si1": {"Vzz_1e21_V_per_m2": -3.21, "asymmetry": 0.84}, "Si2": {"Vzz_1e21_V_per_m2": -1.99, "asymmetry": 0.99}}}, "structure": {"cell": {"a": 8.245, "b": 3.925, "c": 11.223}, "sites": [["Sr", "4c", 0.1233, 0.25, 0.1307], ["Mg", "4c", 0.0152, 0.25, 0.6196], ["Si", "4c", 0.1813, 0.25, 0.8277], ["Si", "4c", 0.2141, 0.25, 0.4269]], "relaxed_in": "r²SCAN", "starting_structure": "a calculated one from the Alexandria database"}, "ground_state": {"method": "r²SCAN", "program": "dft", "energy_above_hull_meV_per_atom": 33, "magnetic_order": "none"}, "notes_on_the_results": {"notes": ["At Sr, Si1 and Si2, a coarser mesh of k-points may change the gradient by up to a quarter, or by 0.04 × 10²¹ V/m² where it is small.", "Where the asymmetry is near 1, Vzz's sign and axis say little.", "The remaining notes are on the crystal's structure and ground state.", "The crystal lies 33 meV per atom above another structure of this formula, one from the Materials Project in space group Pnma too but with its atoms arranged differently."]}, "run_times": {"this_property": ["r²SCAN single point with electric field gradients, 2 runs (16 atoms): 11 s (264 k-points) and 12 s (528 k-points) on 16 vCPUs (Intel Xeon)."]}}